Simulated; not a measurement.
{"formula": "Zr3CrCo8", "space_group": "R3m", "property": "electric field gradients and quadrupole couplings", "method": {"name": "r²SCAN", "program": "dft", "known_error": "In our tests on 74 crystals, none a known magnet or with a U, 83 quadrupole couplings lay typically 10% from the measured ones, but small ones can be far off, and in four salts with nearly degenerate d orbitals Fe's Mössbauer splittings were mostly 1.6 to 3 times too large."}, "notes": ["The gradients are for atoms at rest. Vzz is the tensor's principal value of largest size. A coupling is the size of eQVzz/h, for the isotope's tabulated quadrupole moment Q (Stone, IAEA, INDC(NDS)-0833, 2021). A site's number counts its element's sites in the structure's order.", "The gradients are those of the magnetic state, whose order, uneven filling of the orbitals or slight distortion can give a site a gradient or an asymmetry that the structure's symmetry forbids. Where it makes a site's atoms differ, the largest is given. An NQR line leaves out the hyperfine field of that order, which would split it.", "The remaining notes are on the crystal's structure and ground state.", "r²SCAN puts the magnetic metals Cr, Fe and Co too low in energy beside many of their compounds, so one that has been made can seem unstable, most of all where that element is among its competing phases.", "r²SCAN can give a metal moments that are too large, or that the real one lacks, and can choose the wrong order."], "caution": "Some of these results are doubtful; see the notes after them.", "values": {"sites": {"Zr1": {"Vzz_1e21_V_per_m2": 0.92, "asymmetry": 0.0, "isotope": "91Zr", "quadrupole_coupling_size_MHz": 3.91, "highest_NQR_line_MHz": 1.17}, "Zr2": {"Vzz_1e21_V_per_m2": null}, "Zr3": {"Vzz_1e21_V_per_m2": 0.6, "asymmetry": 0.0, "isotope": "91Zr", "quadrupole_coupling_size_MHz": 2.54, "highest_NQR_line_MHz": 0.761}, "Cr": {"Vzz_1e21_V_per_m2": 0.27, "asymmetry": 0.0, "isotope": "53Cr", "quadrupole_coupling_size_MHz": 0.974, "highest_NQR_line_MHz": 0.487}, "Co1": {"Vzz_1e21_V_per_m2": -3.46, "asymmetry": 0.0, "Vzz_axis": "along c", "isotope": "59Co", "quadrupole_coupling_size_MHz": 35.1, "highest_NQR_line_MHz": 7.52}, "Co2": {"Vzz_1e21_V_per_m2": -4.16, "asymmetry": 0.0, "Vzz_axis": "along c", "isotope": "59Co", "quadrupole_coupling_size_MHz": 42.3, "highest_NQR_line_MHz": 9.06}, "Co3": {"Vzz_1e21_V_per_m2": -3.93, "asymmetry": 0.16, "Vzz_axis": "at 36° to its shortest bond (to Co)", "isotope": "59Co", "quadrupole_coupling_size_MHz": 39.9, "highest_NQR_line_MHz": 8.53}, "Co4": {"Vzz_1e21_V_per_m2": -3.77, "asymmetry": 0.13, "Vzz_axis": "at 33° to its shortest bond (to Co)", "isotope": "59Co", "quadrupole_coupling_size_MHz": 38.3, "highest_NQR_line_MHz": 8.19}}}, "structure": {"cell": {"a": 4.854, "c": 23.905}, "sites": [["Zr", "3a", 0, 0, 0], ["Zr", "3a", 0, 0, 0.1291], ["Zr", "3a", 0, 0, 0.5128], ["Cr", "3a", 0, 0, 0.6325], ["Co", "3a", 0, 0, 0.3176], ["Co", "3a", 0, 0, 0.8174], ["Co", "9b", 0.1669, 0.8331, 0.4009], ["Co", "9b", 0.1666, 0.8334, 0.9012]], "relaxed_in": "r²SCAN", "starting_structure": "a calculated one from the Alexandria database"}, "ground_state": {"method": "r²SCAN", "program": "dft", "energy_above_hull_meV_per_atom": 38, "magnetic_order": "ferromagnetic"}, "notes_on_the_results": {"notes": ["In 10²¹ V/m², Vzz comes out as +0.04 (asymmetry 0.00) at Zr2. That isn't given as a value, since it changes much with the k-points.", "By Löwdin's projections, Co2's d orbitals hold 7.80 electrons, and dxy + dx²−y² − (dxz + dyz)/2 − dz² is +0.03, with z along the axis of Vzz; Co3's d orbitals hold 7.79 electrons, and dxy + dx²−y² − (dxz + dyz)/2 − dz² is +0.02, with z along the axis of Vzz; Co4's d orbitals hold 7.78 electrons, and dxy + dx²−y² − (dxz + dyz)/2 − dz² is +0.02, with z along the axis of Vzz. These counts move charge from anions to cations, so they compare only between sites with like neighbours, and to about 0.03 electron. A positive imbalance makes Vzz more positive, but uneven p orbitals, which aren't counted, often outweigh it.", "At Zr1, Zr3 and Cr, a coarser mesh of k-points may change the gradient by up to a quarter, or by 0.04 × 10²¹ V/m² where it is small."]}, "run_times": {"this_property": ["r²SCAN single point with electric field gradients, 2 runs (12 atoms, spin-polarised): 71 s (1,323 k-points) and 1.8 min (500 k-points) on 16 vCPUs.", "r²SCAN single point (12 atoms, 784 k-points, spin-polarised): 65 s on 16 vCPUs (AMD EPYC).", "Together these used 65 vCPU-minutes."]}}